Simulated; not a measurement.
{"formula": "BaSrSb4", "space_group": "Pm", "property": "band gap", "method": {"name": "HSE06, without phonons or spin–orbit coupling, but for the values that name the coupling", "program": "dft", "known_error": "In our tests HSE06 closed several narrow gaps, of up to 0.3 eV, and an optical one of 0.75 eV. A zero can also be false where the real crystal has a lower symmetry."}, "caution": "The crystal's structure or ground state is in some doubt; see the notes after the results.", "structure": {"cell": {"a": 5.012, "b": 4.352, "c": 9.418, "beta": 101.32}, "sites": [["Ba", "1a", 0, 0, 0], ["Sr", "1b", 0.183, 0.5, 0.4295], ["Sb", "1a", 0.4063, 0, 0.726], ["Sb", "1a", 0.6508, 0, 0.3387], ["Sb", "1b", 0.5478, 0.5, 0.1279], ["Sb", "1b", 0.7682, 0.5, 0.6864]], "relaxed_in": "r²SCAN+rVV10", "starting_structure": "a calculated one from the Open Quantum Materials Database"}, "values": {"band_gap_eV": 0.0, "band_gap_with_spin_orbit_eV": 0.0}, "ground_state": {"method": "r²SCAN+rVV10", "program": "dft", "energy_above_hull_meV_per_atom": 3, "band_gap_eV": 0.0, "band_gap_with_spin_orbit_eV": 0.0, "magnetic_order": "none"}, "notes_on_the_results": {"notes": ["The bands touch, cross or nearly do, so any gap is under 0.05 eV.", "The band edges aren't followed once the gap has closed, so how far the bands overlap or have crossed is unknown.", "When HSE06 is made self-consistent with spin–orbit coupling, any gap is still under 0.05 eV.", "The remaining notes are on the crystal's structure and ground state.", "The ground state's bands, in r²SCAN+rVV10, touch or overlap only slightly, and that functional can close a real gap."]}, "run_times": {"this_property": ["HSE06 single point with band energies (6 atoms, 90 k-points, bands at 11 k-points): 32 s on 16 vCPUs (AMD EPYC).", "HSE06+SOC single point with band energies (6 atoms, 90 k-points, bands at 3 k-points): 4.2 min on 16 vCPUs (AMD EPYC).", "Together these used 75 vCPU-minutes."]}}